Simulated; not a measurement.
{"formula": "FeAl2O4", "space_group": "P1", "property": "electric field gradients and quadrupole couplings", "method": {"name": "r²SCAN+U (U = 2.5 eV on Fe)", "program": "dft", "known_error": "In our tests on 74 crystals, none a known magnet or with a U, 83 quadrupole couplings lay typically 10% from the measured ones, but small ones can be far off, and in four salts with nearly degenerate d orbitals Fe's Mössbauer splittings were mostly 1.6 to 3 times too large."}, "notes": ["The gradients are for atoms at rest. Vzz is the tensor's principal value of largest size. A coupling is the size of eQVzz/h, for the isotope's tabulated quadrupole moment Q (Stone, IAEA, INDC(NDS)-0833, 2021). A site's number counts its element's sites in the structure's order.", "The gradients are those of the magnetic state, whose order, uneven filling of the orbitals or slight distortion can give a site a gradient or an asymmetry that the structure's symmetry forbids. Where it makes a site's atoms differ, the largest is given. An NQR line leaves out the hyperfine field of that order, which would split it.", "The remaining notes are on the crystal's structure and ground state.", "In our tests on oxides, the gap in r²SCAN with a U missed measured ones by 0.5 eV on average, and was about as often too wide as too narrow.", "r²SCAN+U can choose the wrong magnetic order, or give one to a crystal that really has none.", "With a U, an order of the d orbitals can distort a crystal far more than it really does."], "caution": "Some of these results are doubtful; see the notes after them.", "structure": {"cell": {"a": 5.738, "b": 5.761, "c": 14.173, "alpha": 89.38, "beta": 89.8, "gamma": 60.26}, "sites": [["Fe", "1a", 0, 0, 0], ["Fe", "1a", 0.001, 0.9976, 0.7512], ["Fe", "1a", 0.3277, 0.339, 0.0809], ["Fe", "1a", 0.6615, 0.6647, 0.4165], ["Fe", "1a", 0.6655, 0.6631, 0.6617], ["Fe", "1a", 0.9966, 0.0022, 0.3777], ["Al", "1a", 0.0015, 0.4973, 0.8738], ["Al", "1a", 0.1607, 0.1625, 0.5442], ["Al", "1a", 0.1613, 0.6684, 0.5428], ["Al", "1a", 0.3279, 0.3374, 0.3297], ["Al", "1a", 0.332, 0.8359, 0.2053], ["Al", "1a", 0.3328, 0.331, 0.7081], ["Al", "1a", 0.5014, 0.497, 0.8732], ["Al", "1a", 0.5019, 0.9967, 0.8728], ["Al", "1a", 0.6643, 0.6685, 0.0388], ["Al", "1a", 0.6662, 0.1633, 0.5433], ["Al", "1a", 0.824, 0.3433, 0.2064], ["Al", "1a", 0.8253, 0.8378, 0.2057], ["O", "1a", 0.0441, 0.4732, 0.6199], ["O", "1a", 0.1585, 0.1678, 0.2818], ["O", "1a", 0.1603, 0.6715, 0.2791], ["O", "1a", 0.1863, 0.1861, 0.7975], ["O", "1a", 0.1896, 0.6209, 0.7959], ["O", "1a", 0.3075, 0.8459, 0.4761], ["O", "1a", 0.3288, 0.3356, 0.459], ["O", "1a", 0.3357, 0.3273, 0.9419], ["O", "1a", 0.3736, 0.8088, 0.9509], ["O", "1a", 0.472, 0.0455, 0.6199], ["O", "1a", 0.4734, 0.4744, 0.619], ["O", "1a", 0.5148, 0.5281, 0.1276], ["O", "1a", 0.5172, 0.9604, 0.1256], ["O", "1a", 0.6256, 0.1872, 0.7968], ["O", "1a", 0.6608, 0.17, 0.2791], ["O", "1a", 0.661, 0.6721, 0.275], ["O", "1a", 0.6695, 0.6641, 0.8053], ["O", "1a", 0.8123, 0.3735, 0.9535], ["O", "1a", 0.8163, 0.8095, 0.9513], ["O", "1a", 0.8419, 0.31, 0.476], ["O", "1a", 0.843, 0.8488, 0.4715], ["O", "1a", 0.952, 0.5278, 0.1279], ["O", "1a", 0.9939, 0.0089, 0.1439], ["O", "1a", 0.9957, 0.9927, 0.6133]], "relaxed_in": "r²SCAN+U (U = 2.5 eV on Fe)", "starting_structure": "a calculated one from the Materials Project"}, "values": {"sites": {"Fe1": {"Vzz_1e21_V_per_m2": 20.0, "asymmetry": 0.06}, "Fe2": {"Vzz_1e21_V_per_m2": 20.2, "asymmetry": 0.11}, "Fe3": {"Vzz_1e21_V_per_m2": 20.1, "asymmetry": 0.01}, "Fe4": {"Vzz_1e21_V_per_m2": 19.9, "asymmetry": 0.05}, "Fe5": {"Vzz_1e21_V_per_m2": 20.6, "asymmetry": 0.12}, "Fe6": {"Vzz_1e21_V_per_m2": 17.5, "asymmetry": 0.11}, "Al1": {"Vzz_1e21_V_per_m2": -1.04, "asymmetry": 0.21, "Vzz_axis": "at 47° to its shortest bond (to O)", "isotope": "27Al", "quadrupole_coupling_size_MHz": 3.7, "highest_NQR_line_MHz": 1.1}, "Al2": {"Vzz_1e21_V_per_m2": 2.35, "asymmetry": 0.14, "Vzz_axis": "towards a neighbouring O", "isotope": "27Al", "quadrupole_coupling_size_MHz": 8.34, "highest_NQR_line_MHz": 2.49}, "Al3": {"Vzz_1e21_V_per_m2": 2.0, "asymmetry": 0.29, "Vzz_axis": "at 87° to its shortest bond (to O)", "isotope": "27Al", "quadrupole_coupling_size_MHz": 7.1, "highest_NQR_line_MHz": 2.1}, "Al4": {"Vzz_1e21_V_per_m2": -0.74, "asymmetry": 0.42, "Vzz_axis": "towards a neighbouring O", "isotope": "27Al", "quadrupole_coupling_size_MHz": 2.64, "highest_NQR_line_MHz": 0.767}, "Al5": {"Vzz_1e21_V_per_m2": -1.1, "asymmetry": 0.43, "Vzz_axis": "at 21° to its shortest bond (to O)", "isotope": "27Al", "quadrupole_coupling_size_MHz": 3.89, "highest_NQR_line_MHz": 1.13}, "Al6": {"Vzz_1e21_V_per_m2": -1.19, "asymmetry": 0.29, "Vzz_axis": "at 43° to its shortest bond (to O)", "isotope": "27Al", "quadrupole_coupling_size_MHz": 4.23, "highest_NQR_line_MHz": 1.25}, "Al7": {"Vzz_1e21_V_per_m2": -1.05, "asymmetry": 0.14, "Vzz_axis": "at 49° to its shortest bond (to O)", "isotope": "27Al", "quadrupole_coupling_size_MHz": 3.74, "highest_NQR_line_MHz": 1.12}, "Al8": {"Vzz_1e21_V_per_m2": -1.04, "asymmetry": 0.4, "Vzz_axis": "at 45° to its shortest bond (to O)", "isotope": "27Al", "quadrupole_coupling_size_MHz": 3.69, "highest_NQR_line_MHz": 1.08}, "Al9": {"Vzz_1e21_V_per_m2": -1.07, "asymmetry": 0.42, "Vzz_axis": "at 46° to its shortest bond (to O)", "isotope": "27Al", "quadrupole_coupling_size_MHz": 3.78, "highest_NQR_line_MHz": 1.1}, "Al10": {"Vzz_1e21_V_per_m2": 2.04, "asymmetry": 0.35, "Vzz_axis": "at 87° to its shortest bond (to O)", "isotope": "27Al", "quadrupole_coupling_size_MHz": 7.23, "highest_NQR_line_MHz": 2.12}, "Al11": {"Vzz_1e21_V_per_m2": -0.93, "asymmetry": 0.49, "Vzz_axis": "at 27° to its shortest bond (to O)", "isotope": "27Al", "quadrupole_coupling_size_MHz": 3.29, "highest_NQR_line_MHz": 0.947}, "Al12": {"Vzz_1e21_V_per_m2": -1.07, "asymmetry": 0.31, "Vzz_axis": "at 20° to its shortest bond (to O)", "isotope": "27Al", "quadrupole_coupling_size_MHz": 3.79, "highest_NQR_line_MHz": 1.12}, "O1": {"Vzz_1e21_V_per_m2": 1.53, "asymmetry": 0.33, "isotope": "17O", "quadrupole_coupling_size_MHz": 0.948, "highest_NQR_line_MHz": 0.279}, "O2": {"Vzz_1e21_V_per_m2": -2.79, "asymmetry": 0.94, "isotope": "17O", "quadrupole_coupling_size_MHz": 1.73, "highest_NQR_line_MHz": 0.462}, "O3": {"Vzz_1e21_V_per_m2": 3.09, "asymmetry": 0.99, "isotope": "17O", "quadrupole_coupling_size_MHz": 1.91, "highest_NQR_line_MHz": 0.507}, "O4": {"Vzz_1e21_V_per_m2": 0.7, "asymmetry": 0.34, "isotope": "17O", "quadrupole_coupling_size_MHz": 0.431, "highest_NQR_line_MHz": 0.126}, "O5": {"Vzz_1e21_V_per_m2": 0.55, "asymmetry": 0.23, "isotope": "17O", "quadrupole_coupling_size_MHz": 0.339, "highest_NQR_line_MHz": 0.101}, "O6": {"Vzz_1e21_V_per_m2": -1.69, "asymmetry": 0.2, "isotope": "17O", "quadrupole_coupling_size_MHz": 1.04, "highest_NQR_line_MHz": 0.31}, "O7": {"Vzz_1e21_V_per_m2": 3.77, "asymmetry": 0.06, "isotope": "17O", "quadrupole_coupling_size_MHz": 2.34, "highest_NQR_line_MHz": 0.7}, "O8": {"Vzz_1e21_V_per_m2": 0.46, "asymmetry": 0.82, "isotope": "17O", "quadrupole_coupling_size_MHz": 0.282, "highest_NQR_line_MHz": 0.077}, "O9": {"Vzz_1e21_V_per_m2": -0.76, "asymmetry": 0.31, "isotope": "17O", "quadrupole_coupling_size_MHz": 0.472, "highest_NQR_line_MHz": 0.139}, "O10": {"Vzz_1e21_V_per_m2": 1.13, "asymmetry": 0.82, "isotope": "17O", "quadrupole_coupling_size_MHz": 0.7, "highest_NQR_line_MHz": 0.191}, "O11": {"Vzz_1e21_V_per_m2": -1.27, "asymmetry": 0.91, "isotope": "17O", "quadrupole_coupling_size_MHz": 0.784, "highest_NQR_line_MHz": 0.21}, "O12": {"Vzz_1e21_V_per_m2": -0.96, "asymmetry": 0.21, "isotope": "17O", "quadrupole_coupling_size_MHz": 0.593, "highest_NQR_line_MHz": 0.176}, "O13": {"Vzz_1e21_V_per_m2": 0.75, "asymmetry": 0.53, "isotope": "17O", "quadrupole_coupling_size_MHz": 0.462, "highest_NQR_line_MHz": 0.132}, "O14": {"Vzz_1e21_V_per_m2": 0.8, "asymmetry": 0.2, "isotope": "17O", "quadrupole_coupling_size_MHz": 0.498, "highest_NQR_line_MHz": 0.148}, "O15": {"Vzz_1e21_V_per_m2": -3.08, "asymmetry": 0.92, "isotope": "17O", "quadrupole_coupling_size_MHz": 1.91, "highest_NQR_line_MHz": 0.512}, "O16": {"Vzz_1e21_V_per_m2": -0.3, "asymmetry": 0.33, "isotope": "17O", "quadrupole_coupling_size_MHz": 0.188, "highest_NQR_line_MHz": 0.055}, "O17": {"Vzz_1e21_V_per_m2": -0.32, "asymmetry": 0.95, "isotope": "17O", "quadrupole_coupling_size_MHz": 0.197, "highest_NQR_line_MHz": 0.053}, "O18": {"Vzz_1e21_V_per_m2": 0.62, "asymmetry": 0.71, "isotope": "17O", "quadrupole_coupling_size_MHz": 0.383, "highest_NQR_line_MHz": 0.106}, "O19": {"Vzz_1e21_V_per_m2": -0.72, "asymmetry": 0.53, "isotope": "17O", "quadrupole_coupling_size_MHz": 0.444, "highest_NQR_line_MHz": 0.127}, "O20": {"Vzz_1e21_V_per_m2": -1.72, "asymmetry": 0.32, "isotope": "17O", "quadrupole_coupling_size_MHz": 1.07, "highest_NQR_line_MHz": 0.313}, "O21": {"Vzz_1e21_V_per_m2": -0.95, "asymmetry": 0.66, "isotope": "17O", "quadrupole_coupling_size_MHz": 0.585, "highest_NQR_line_MHz": 0.164}, "O22": {"Vzz_1e21_V_per_m2": -0.81, "asymmetry": 0.27, "isotope": "17O", "quadrupole_coupling_size_MHz": 0.504, "highest_NQR_line_MHz": 0.149}, "O23": {"Vzz_1e21_V_per_m2": -0.48, "asymmetry": 0.15, "isotope": "17O", "quadrupole_coupling_size_MHz": 0.299, "highest_NQR_line_MHz": 0.089}, "O24": {"Vzz_1e21_V_per_m2": -0.6, "asymmetry": 0.23, "isotope": "17O", "quadrupole_coupling_size_MHz": 0.374, "highest_NQR_line_MHz": 0.111}}}, "ground_state": {"method": "r²SCAN+U", "program": "dft", "energy_above_hull_meV_per_atom": 14, "magnetic_order": "ferrimagnetic"}, "notes_on_the_results": {"notes": ["By Löwdin's projections, Al10's p orbital along the axis of Vzz holds 0.42 electrons, and the two across it 0.44 each on average; Al2's p orbital along the axis of Vzz holds 0.42 electrons, and the two across it 0.44 each on average; Al3's p orbital along the axis of Vzz holds 0.42 electrons, and the two across it 0.44 each on average. These counts move charge from anions to cations, so they compare only between sites with like neighbours, and to about 0.03 electron. In our tests an imbalance of under 0.2 electron followed the gradient poorly.", "Where the asymmetry is near 1, Vzz's sign and axis say little.", "The remaining notes are on the crystal's structure and ground state.", "The crystal's structure is within 0.1 Å of space group Cm.", "The crystal's relaxation began in space group P3m1 with 42 atoms in the primitive cell, and didn't keep that symmetry.", "The crystal lies 14 meV per atom above another structure of this formula, one from the Materials Project in space group I4_1/amd.", "The lowest calculated mixture of competing phases rests on the fitted energy of Fe, with which that metal's compounds are usually off by 0.1 eV for each of its atoms, and seldom by over 0.3. Alloys and other metal-rich compounds of Fe are left out in r²SCAN+U, and one of them might lower the mixture.", "Its opposed Fe moments are equal, as in an antiferromagnet, and it counts as ferrimagnetic only because no symmetry relates their sites.", "The electrons with a U may settle in several states, and this is the lowest that a search found in this cell."]}, "run_times": {"this_property": ["r²SCAN+U single point with electric field gradients (42 atoms, 112 k-points, spin-polarised): 4.5 min on 16 vCPUs (Intel Xeon).", "r²SCAN+U single point (42 atoms, 112 k-points, spin-polarised): 6.8 min on 16 vCPUs (Intel Xeon).", "Together these used 3.0 vCPU-hours."]}}